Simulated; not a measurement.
{"formula": "Sr5InSe6", "space_group": "C2/m", "property": "refractive index and optical absorption", "method": {"name": "r²SCAN+rVV10 by independent particles, moved to HSE06's gap, without excitons, local fields, phonons or spin–orbit coupling", "program": "dft", "known_error": "We have no test on magnets, and in our tests on 54 other crystals with direct gaps over 1.2 eV, it missed the refractive index measured below the gap by 3% on average."}, "notes": ["In a magnet one shift for all transitions is crude, and those within an ion's own shell, which colour many such crystals, are missing.", "Spin–orbit coupling, which is left out, may change the gap and this spectrum.", "The onsets share the error of HSE06's gap. We have no test on such magnets, and in our tests on 44 magnetic insulators of 3d metals HSE06 missed the measured gap by 0.7 eV on average.", "The remaining notes are on the crystal's structure and ground state.", "r²SCAN+rVV10 can choose the wrong magnetic order, or give one to a crystal that really has none."], "caution": "Some of these results are doubtful; see the notes after them.", "values": {"refractive_index_at_long_wavelengths": 2.7, "electronic_permittivity": 7.31, "refractive_index_at_589_nm": 2.77, "refractive_index_at_589_nm_by_polarisation": {"at 44° from c": 2.71, "at 25° from a": 2.78, "along b": 2.8}, "birefringence_at_long_wavelengths": 0.405, "birefringence_at_589_nm": 0.096, "abbe_number": null, "onset_of_direct_absorption_at_1_per_μm_eV": 0.69, "onset_above_band_gap_eV": 0.06, "onset_of_direct_absorption_at_10_per_μm_eV": 0.69, "direct_absorption_at_589_nm_per_μm": 4.0, "efficiency_of_an_ideal_solar_cell_0.5_μm_thick_by_direct_absorption_percent": 7.0}, "structure": {"cell": {"a": 7.589, "b": 13.143, "c": 7.588, "beta": 109.47}, "sites": [["Sr", "2a", 0, 0, 0], ["Sr", "4g", 0, 0.334, 0], ["Sr", "4h", 0, 0.1669, 0.5], ["In", "2d", 0, 0.5, 0.5], ["Se", "4i", 0.2544, 0, 0.7458], ["Se", "8j", 0.246, 0.3363, 0.7468]], "relaxed_in": "r²SCAN+rVV10", "starting_structure": "a calculated one from the Alexandria database"}, "ground_state": {"method": "r²SCAN+rVV10", "program": "dft", "energy_above_hull_meV_per_atom": 77, "magnetic_order": "antiferromagnetic"}, "notes_on_the_results": {"notes": ["Every transition is moved up by 0.32 eV, which makes the least direct gap 0.69 eV, as in HSE06. The band gap in HSE06 is 0.63 eV, and without phonons nothing is absorbed between the two.", "The transition across r²SCAN+rVV10's least direct gap is weak: its Kane energy 2|p|²/m is 0.27 eV, as a mean over polarisations. The first transition at that point whose mean Kane energy is 1 eV or more lies 1.42 eV higher. But absorption is strong just above that gap, so the transition across the least direct gap doesn't describe the edge.", "Up to 8 eV, the mean ε₂, smoothed by 0.1 eV, has peaks of 1.9 at 2.8 eV and 8.6 at 5.8 eV.", "Light of 589 nm lies above the direct gap, so the index there is the real part of a complex one, which we haven't tested and which can change fast with the wavelength. The mean index rises by 0.0321 from 656 to 486 nm, for an Abbe number of 54.8, which doesn't count, since the crystal absorbs at or near those wavelengths.", "Sunlight (AM1.5G) offers 61.4 mA/cm² above the band gap of 0.63 eV, of which a film 500 nm thick on a mirror, with no reflection at its front, absorbs 23.1 by direct transitions. With only the radiative loss of a perfect absorber with that gap, a film's efficiency would be 7.0%.", "The remaining notes are on the crystal's structure and ground state.", "In r²SCAN+rVV10, a gap as narrow as this crystal's is often half the real one, or less."]}, "run_times": {"this_property": ["HSE06 single point with band energies (24 atoms, 12 k-points, bands at 6 k-points, spin-polarised): 2.5 min on 32 vCPUs (Intel Xeon).", "r²SCAN+rVV10 single point with independent-particle optics (24 atoms, 147 k-points, 334 bands, k·p interpolation between the k-points, spin-polarised): 3.2 min on 16 vCPUs (AMD EPYC).", "r²SCAN+rVV10 single point with independent-particle optics (24 atoms, 147 k-points, 1 k-point for the optics, 81 empty bands, spin-polarised): 2.9 min on 16 vCPUs (Intel Xeon).", "Together these used 2.9 vCPU-hours."]}}